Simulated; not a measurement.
{"molecule": "Hf(NH3)", "what": "The cross section and rate for the ionisation of amminehafnium by electrons, with its polarisability, in the gas", "formula": "H3HfN", "ligands": {"NH3": "ammine"}, "about": "Each species is calculated as one molecule in vacuum, in its lowest form found. Molecules are chosen to fill series, and some have never been made.", "series": ["The ions of M(NH3), in the gas", "The ions of HfFₙ(NH3), in the gas", "The ions of HfClₙ(NH3), in the gas"], "method": {"structure": "The lowest form found of the neutral, a triplet, from starts that the learned potential OrbMol-v2 proposed. It was relaxed in ωB97X-D3(BJ), in PySCF.", "cross_section": "The binary-encounter-Bethe (BEB) model of Kim and Rudd (Phys. Rev. A 50, 3954), a formula with no fitted constant, on the binding and kinetic energies of Hartree–Fock orbitals from PySCF 2.15.1. Those are in def2-TZVP. The level with the largest share (97%) of the orbital that ωB97X-D3(BJ)'s ion lacks is moved to ωB97M-V's vertical ionisation energy, as is any that lies above that, and the others keep Hartree–Fock's energies, which are often too deep. The rates depend strongly on those levels, so they're rougher than the peak. It's the total over all the ions that a collision gives, but leaves out excitation followed by autoionisation. Orbitals of like energies are listed together. Atoms beyond Ne have that basis uncontracted, and SBKJC core potentials, after Huo and Kim (Chem. Phys. Lett. 319, 576). Ionisation from those cores is left out.", "on_G₀W₀'s_levels": "The same sum, on ωB97X-D3(BJ)'s orbitals in that basis, with their binding energies from PySCF's G₀W₀ (density-fitted, by analytic continuation), and with no level moved. Each estimates a band of the photoelectron spectrum, without spin–orbit coupling, though beyond about 20 eV a real band often breaks up into satellites. Levels that DFT puts deeper than 40 eV only keep DFT's energies, and are marked so. A level's make-up is Löwdin's, in the free atoms' orbitals. Each spin has levels of its own, which only roughly stand for the ion's multiplets.", "dipole_and_polarisability": "ωB97M-V without its VV10 term, in PySCF, with all electrons in x2c-TZVPPall and diffuse functions. The polarisability is the electronic part alone, from the dipole in small static fields."}, "checks_against_measurements": ["On 1 measured peak cross section of a transition metal's compound, BEB on Hartree–Fock's levels is off by 0.30 Å² (2.0%), but that is too few to judge. BEB on G₀W₀'s levels is off by 9.7%.", "The rates, and the cross sections away from the peak, aren't checked.", "On 23 measured first photoelectron bands of transition metals' compounds (mostly closed shells), G₀W₀ is off by a mean of 0.25 eV (2.6%) and at most 0.7 eV, which passes the limit of 5% that was set beforehand. Their deeper levels aren't checked.", "On 16 measured polarisabilities (of hydrides, halides, three metallocenes and OsO4), ωB97M-V is off by a mean of 0.31 Å³ (3.6%), which passes the limit of 6% that was set beforehand, as do its trends. It had no case like this one, so this counts as unchecked."], "doubts": ["Some of these results are doubtful; see the notes after them."], "vertical_ionisation_energy_eV": {"ωB97M-V": 5.26, "PBE0-D3(BJ)": 5.39, "r²SCAN-D4": 5.37, "B2GP-PLYP-D3(BJ)": 5.35, "CCSD(T)": 5.37}, "Hartree–Fock_orbitals_[binding_eV,kinetic_eV,electrons]": [[4.7, 8.1, 1, "moved to the ionisation energy"], [5.9, 11.3, 1], [6.3, 32.7, 2, "moved to the ionisation energy"], [14.7, 41.3, 2], [19.1, 35.9, 4], [33.1, 49.4, 2], [41.3, 43.9, 3], [43.8, 42.7, 3], [79.1, 33.0, 2], [424.9, 601.9, 2]], "BEB_cross_section_Å²": {"8 eV": 4.15, "10 eV": 6.6, "12 eV": 8.34, "15 eV": 10.1, "20 eV": 11.8, "30 eV": 13.3, "50 eV": 13.3, "70 eV": 12.5, "100 eV": 11.2, "200 eV": 8.05, "500 eV": 4.44, "1000 eV": 2.63}, "its_peak": {"eV": 38, "Å²": 13.5}, "BEB_rate_coefficient_for_Maxwellian_electrons_m³_per_s": {"kT = 2 eV": {"value": 8.5e-15, "with_the_methods'_highest_and_lowest_ionisation_energies": [7.8e-15, 8.5e-15]}, "kT = 3 eV": {"value": 2.7e-14, "with_the_methods'_highest_and_lowest_ionisation_energies": [2.5e-14, 2.7e-14]}, "kT = 5 eV": {"value": 7.6e-14, "with_the_methods'_highest_and_lowest_ionisation_energies": [7.3e-14, 7.6e-14]}, "kT = 10 eV": {"value": 1.9e-13, "with_the_methods'_highest_and_lowest_ionisation_energies": [1.8e-13, 1.9e-13]}}, "on_G₀W₀'s_levels": {"G₀W₀_levels_[binding_eV,kinetic_eV,electrons,make-up]": [[5.1, 31.8, 2, "97% Hf 5d"], [5.5, 10.9, 1, "89% Hf 6s"], [6.4, 12.4, 1, "88% Hf 6s"], [13.3, 41.4, 2, "84% N 2p"], [18.0, 36.7, 4, "66% N 2p, 31% H 1s"], [29.1, 50.2, 2, "60% N 2s, 34% H 1s"], [38.3, 43.7, 3, "100% Hf 5p"], [39.4, 43.1, 3, "100% Hf 5p"], [71.3, 33.6, 2, "100% Hf 5s", "DFT's"], [393.6, 601.4, 2, "100% N 1s", "DFT's"]], "BEB_cross_section_Å²": {"8 eV": 3.61, "10 eV": 5.9, "12 eV": 7.58, "15 eV": 9.35, "20 eV": 11.2, "30 eV": 12.9, "50 eV": 13.3, "70 eV": 12.6, "100 eV": 11.4, "200 eV": 8.25, "500 eV": 4.57, "1000 eV": 2.71}, "its_peak": {"eV": 44, "Å²": 13.4}, "BEB_rate_coefficient_for_Maxwellian_electrons_m³_per_s": {"kT = 2 eV": 7.5e-15, "kT = 3 eV": 2.4e-14, "kT = 5 eV": 7e-14, "kT = 10 eV": 1.8e-13}, "agreement": "Its first level, at 5.09 eV, is 4% below ωB97M-V's vertical ionisation energy without its spin–orbit shift. Its peak is 1% below that on Hartree–Fock's levels, and its rate at kT = 3 eV is 10% below theirs."}, "in_ωB97M-V": {"dipole_moment_D": 4.56, "mean_polarisability_Å³": 20.2}, "atoms_in_ωB97X-D3(BJ)_Å": "Hf 0.000 0.000 0.000; N -0.676 1.419 -1.850; H -1.592 1.833 -1.685; H -0.730 0.892 -2.721; H -0.015 2.181 -1.993", "notes_on_the_results": {"doubts": ["In the reference determinant of CCSD(T), Hf(NH3)⁺ at the neutral's structure is a mixture of spins (⟨S²⟩ is 1.13, against 0.75 for a pure doublet), which makes CCSD(T) and B2GP-PLYP-D3(BJ) less sure."]}, "run_times": ["ωB97X-D3(BJ) relaxations of a neutral species, with its vibrations, and its single points in four functionals and with spin–orbit coupling, and its ions at that structure, its Hartree–Fock orbitals and its dipole in small fields, in PySCF (5 atoms): 937 s on 4 vCPUs (AMD EPYC).", "ωB97X-D3(BJ) single points of a neutral and its cation, with the neutral's Hartree–Fock orbitals and G0W0 levels, in PySCF (5 atoms): 14 s on 4 vCPUs (AMD EPYC)."]}